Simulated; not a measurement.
{"formula": "CaTcO4", "space_group": "I4_1/a", "property": "altermagnetism and spin splitting", "method": {"name": "r²SCAN", "program": "dft", "known_error": "Its classing of a given order agreed with a second analysis for all 137 antiferromagnets in our tests, so it is as sure as the calculated order and structure."}, "notes": ["In the calculated order, spins are opposed in all of the Tc–Tc pairs at 3.87 Å and in none at 5.21 Å. The real crystal's pattern can be another.", "The remaining notes are on the crystal's structure and ground state.", "r²SCAN can choose the wrong magnetic order, or give one to a crystal that really has none."], "caution": "The crystal's structure or ground state is in some doubt; see the notes after the results.", "structure": {"origin_choice": 2, "cell": {"a": 5.207, "c": 11.466}, "sites": [["Ca", "4a", 0, 0.25, 0.125], ["Tc", "4b", 0, 0.25, 0.625], ["O", "16f", 0.1525, -0.0007, 0.2959]], "relaxed_in": "r²SCAN", "starting_structure": "a calculated one from the Open Quantum Materials Database"}, "values": {"is_altermagnet": false, "largest_spin_moment_within_a_sphere_μB": 0.41}, "ground_state": {"method": "r²SCAN", "program": "dft", "energy_above_hull_meV_per_atom": 0, "magnetic_order": "antiferromagnetic"}, "notes_on_the_results": {"notes": ["It isn't an altermagnet, since an inversion takes one spin's atoms to the other's, which makes the two spins' bands the same at every k-point. None of the orders that were searched is one.", "The remaining notes are on the crystal's structure and ground state.", "Without a U, the gap in r²SCAN of a compound with moments on an open d shell can be several times too narrow."]}}